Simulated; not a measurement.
{"formula": "CrTiN2", "space_group": "R-3m", "property": "plasma frequency and Fermi velocity", "method": {"name": "r²SCAN", "program": "The DFT code and BoltzTraP2 26.3.1", "known_error": "In our tests on 28 metals, its plasma frequencies missed the measured ones by 13% in the median and were mostly too high, most of all in the magnets Fe and FeSn, at 1.7 and 2.6 times the measured."}, "notes": ["BoltzTraP2 interpolated the bands from 512 irreducible k-points. The sums over the Fermi surface are at 300 K, without spin–orbit coupling. The plasma frequency is Drude's, unscreened. All electrons are taken to have one mean free path λ, which isn't calculated. Correlations that make electrons heavier are left out.", "These are the figures of the magnetic order that is given, and can change much with that order.", "The remaining notes are on the crystal's structure and ground state.", "r²SCAN can give a metal moments that are too large, or that the real one lacks, and can choose the wrong order."], "values": {"plasma_frequency_eV": 4.5, "rms_fermi_velocity_1e5_m_per_s": 5.27, "resistivity_times_mean_free_path_1e-16_ohm_m2": 13.9, "lowest_plasma_frequency_eV": 3.73, "highest_plasma_frequency_eV": 4.85, "resistivity_times_mean_free_path_along_best_axis_1e-16_ohm_m2": 12.3, "resistivity_times_mean_free_path_along_worst_axis_1e-16_ohm_m2": 18.6, "spin_polarisation_of_current_percent": -82}, "structure": {"cell": {"a": 2.993, "c": 14.196}, "sites": [["Cr", "3a", 0, 0, 0], ["Ti", "3b", 0, 0, 0.5], ["N", "6c", 0, 0, 0.252]], "relaxed_in": "r²SCAN", "starting_structure": "a calculated one from the Materials Project"}, "ground_state": {"method": "r²SCAN", "program": "dft", "energy_above_hull_meV_per_atom": 29, "magnetic_order": "ferrimagnetic"}, "notes_on_the_results": {"notes": ["The plasma frequency is 4.85 eV in the ab plane and 3.73 along c, with a root mean square of 4.50.", "The resistivity times λ is 12.3 × 10⁻¹⁶ Ω m² in the ab plane and 18.6 along c, with a harmonic mean of 13.9.", "The mean plasma frequency is 1.35 eV for the majority spin and 4.30 eV for the minority spin, which add in squares. In these sums the two spins have 0.02 and 0.23 states per eV and atom, with root-mean-square velocities of 5.19 and 5.28 × 10⁵ m/s. With one relaxation time, the current's spin polarisation is 82%, in favour of the minority spin."]}, "run_times": {"this_property": ["r²SCAN single point with band energies, 3 runs (4 atoms, 6,125 k-points, spin-polarised): from 10 s (bands at 213 k-points) to 12 s (bands at 512 k-points) on 16 vCPUs (AMD EPYC), summing to 33 s.", "BoltzTraP2, band interpolation and Boltzmann transport, 2 runs (4 atoms, 7 bands): 15 s (512 irreducible k-points) and 19 s (213 irreducible k-points) on 4 vCPUs (AMD EPYC).", "Together these used 11 vCPU-minutes."]}}